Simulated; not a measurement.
{"formula": "GaPO3S", "space_group": "P1", "property": "electric field gradients and quadrupole couplings", "method": {"name": "r²SCAN", "program": "dft", "known_error": "In our tests on 74 crystals, 83 quadrupole couplings of various elements lay typically 10% from the measured ones, and within 25% four times in five, though small ones can be far off."}, "notes": ["The gradients are for atoms at rest. Vzz is the tensor's principal value of largest size. A coupling is the size of eQVzz/h, for the isotope's tabulated quadrupole moment Q (Stone, IAEA, INDC(NDS)-0833, 2021). A site's number counts its element's sites in the structure's order.", "The remaining notes are on the crystal's structure and ground state.", "The gap in r²SCAN is typically 20 to 30% too narrow, by our tests."], "caution": "Some of these results are doubtful; see the notes after them.", "structure": {"cell": {"a": 4.85, "b": 5.02, "c": 5.343, "alpha": 113.94, "beta": 92.69, "gamma": 117.66}, "sites": [["Ga", "1a", 0, 0, 0], ["P", "1a", 0.7447, 0.4918, 0.2382], ["O", "1a", 0.4117, 0.2733, 0.2646], ["O", "1a", 0.7332, 0.7451, 0.1532], ["O", "1a", 0.8479, 0.2773, 0.0122], ["S", "1a", 0.1071, 0.7341, 0.6072]], "relaxed_in": "r²SCAN", "starting_structure": "a calculated one from the Open Quantum Materials Database"}, "values": {"sites": {"Ga": {"Vzz_1e21_V_per_m2": -4.62, "asymmetry": 0.6, "Vzz_axis": "at 55° to its shortest bond (to O)", "isotope": "69Ga", "quadrupole_coupling_size_MHz": 19.1, "highest_NQR_line_MHz": 10.1}, "P": {"Vzz_1e21_V_per_m2": 1.02, "asymmetry": 0.76}, "O1": {"Vzz_1e21_V_per_m2": 10.9, "asymmetry": 0.39, "isotope": "17O", "quadrupole_coupling_size_MHz": 6.78, "highest_NQR_line_MHz": 1.98}, "O2": {"Vzz_1e21_V_per_m2": 10.8, "asymmetry": 0.33, "isotope": "17O", "quadrupole_coupling_size_MHz": 6.69, "highest_NQR_line_MHz": 1.96}, "O3": {"Vzz_1e21_V_per_m2": 11.2, "asymmetry": 0.29, "isotope": "17O", "quadrupole_coupling_size_MHz": 6.95, "highest_NQR_line_MHz": 2.05}, "S": {"Vzz_1e21_V_per_m2": -17.4, "asymmetry": 0.88, "isotope": "33S", "quadrupole_coupling_size_MHz": 29.2, "highest_NQR_line_MHz": 16.4}}}, "ground_state": {"method": "r²SCAN", "program": "dft", "energy_above_hull_meV_per_atom": 57, "magnetic_order": "none"}, "notes_on_the_results": {"notes": ["By Löwdin's projections, Ga's p orbital along the axis of Vzz holds 0.49 electrons, and the two across it 0.39 each on average. These counts move charge from anions to cations, so they compare only between sites with like neighbours, and to about 0.03 electron. In our tests an imbalance of under 0.2 electron followed the gradient poorly.", "Where the asymmetry is near 1, Vzz's sign and axis say little."]}, "run_times": {"this_property": ["r²SCAN single point with electric field gradients (6 atoms, 432 k-points): 22 s on 4 vCPUs (AMD EPYC).", "r²SCAN single point (6 atoms, 432 k-points): 29 s on 4 vCPUs (AMD EPYC).", "Together these used 3.4 vCPU-minutes."]}}